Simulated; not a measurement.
{"formula": "Ti3Nb", "space_group": "I4/mmm", "property": "orbital make-up of the electronic states", "method": {"name": "r²SCAN, with Löwdin's projections of the states", "program": "our DFT code", "known_error": "In our tests on 61 crystals, our DFT code and VASP agreed within 0.05 eV on a centre and 1 point on a share nine times in ten, but another choice of orbitals often changes a share by 10 to 60% of itself, and typically moves a centre by 0.1 eV, or by 0.3 for an early metal's d and 0.7 for a metal's p."}, "notes": ["Our DFT code projects the states on free atoms' orbitals, made orthogonal by Löwdin's method, and our own script averages over energy, so counts and shares are approximate.", "A shell's centre is the mean energy of the middle 80% of its filled states, over all its element's atoms, and its marks are the means around their 10% and 90% points. Its count includes its share of the bonds, so a formally empty shell has one too.", "Energies are from the Fermi level, and states are counted down to −17 eV. A shell may have gaps between its marks, so its centre is a mean and needn't be a level. Weight in a distant band can pull a mark far out, and the centre too.", "Densities of states are of both spins, and are converged to about 5%, except beside narrow peaks and in dips. Those at the Fermi level are averaged over about 0.1 eV, so beside a steep edge they take in its tail.", "The rest of the states lies in shells that aren't named, such as most elements' outer s, or in no orbital, as between the atoms. Most metals' empty p shells aren't projected on, so their neighbours' counts and shares take in part of that weight.", "The remaining notes are on the crystal's structure and ground state.", "r²SCAN can give a metal moments that are too large, or that the real one lacks, and can choose the wrong order."], "caution": "The crystal's structure or ground state is in some doubt; see the notes after the results.", "values": {"filled_shells": {"Ti 3d": {"electrons_per_atom": 2.9, "centre_eV": -1.28, "lower_mark_eV": -2.6, "upper_mark_eV": -0.3}, "Nb 4d": {"electrons_per_atom": 4.6, "centre_eV": -1.55, "lower_mark_eV": -2.9, "upper_mark_eV": -0.4}}, "states_at_the_fermi_level_per_eV_per_atom": 1.16, "mean_states_per_eV_per_atom_in_ranges_from_the_fermi_level": {"−1.5 to 0 eV": 1.33, "−0.3 to 0 eV": 1.28, "0 to 0.3 eV": 1.23, "0 to 1.5 eV": 1.12}, "shares_at_the_fermi_level_percent": {"Ti 3d": 65, "Nb 4d": 19, "the rest": 17}, "states_at_the_fermi_level_per_eV_per_atom_of_its_element": {"Ti 3d": 1.0, "Nb 4d": 0.86}}, "structure": {"cell": {"a": 3.892, "c": 9.28}, "sites": [["Ti", "2a", 0, 0, 0], ["Ti", "4d", 0, 0.5, 0.25], ["Nb", "2b", 0, 0, 0.5]], "relaxed_in": "r²SCAN", "starting_structure": "a calculated one from the Open Quantum Materials Database"}, "ground_state": {"method": "r²SCAN", "program": "our DFT code", "energy_above_hull_meV_per_atom": 92, "magnetic_order": "ferromagnetic"}, "notes_on_the_results": {"notes": ["Within 1.5 eV of the Fermi level the density of states, per eV and atom and averaged over about 0.1 eV, is highest (1.65) at −0.50 eV. It stays above half of that from −2.93 to +1.33 eV, which reaches beyond those 1.5 eV. Within 1.5 eV of the Fermi level it is lowest (0.82) at +1.40 eV.", "The remaining notes are on the crystal's structure and ground state.", "Another structure of this formula, one from the Materials Project in space group Amm2, lies 23 meV per atom below the crystal."]}, "run_times": {"this_property": ["Our DFT code, r²SCAN single point with density of states (4 atoms, 10×10×10 k-mesh, 18×18×18 k-mesh for the density of states, spin-polarised): 26 s on 16 vCPUs (Intel Xeon)."]}}